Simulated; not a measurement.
{"formula": "Rb2PbBi2", "space_group": "C2/m", "property": "orbital make-up of the electronic states", "method": {"name": "r²SCAN+rVV10, with Löwdin's projections of the states", "program": "our DFT code", "known_error": "In our tests on 61 crystals, our DFT code and VASP agreed within 0.05 eV on a centre and 1 point on a share nine times in ten, but another choice of orbitals often changes a share by 10 to 60% of itself, and typically moves a centre by 0.1 eV, or by 0.3 for an early metal's d and 0.7 for a metal's p."}, "notes": ["Our DFT code projects the states on free atoms' orbitals, made orthogonal by Löwdin's method, and our own script averages over energy, so counts and shares are approximate.", "A shell's centre is the mean energy of the middle 80% of its filled states, over all its element's atoms, and its marks are the means around their 10% and 90% points. Its count includes its share of the bonds, so a formally empty shell has one too.", "Energies are from the valence-band top, and states are counted down to −17 eV. A shell may have gaps between its marks, so its centre is a mean and needn't be a level. Weight in a distant band can pull a mark far out, and the centre too.", "The shares of the highest filled and the lowest empty state are means over any states that are degenerate with them. Those within 0.3 eV can differ, since a flatter band nearby can outweigh that state.", "The rest of the states lies in shells that aren't named, such as most elements' outer s, or in no orbital, as between the atoms. Most metals' empty p shells aren't projected on, so their neighbours' counts and shares take in part of that weight.", "These states are calculated without spin–orbit coupling, which would split Bi 6p, Pb 6p and Rb 4p, and could mix or swap the make-up of the band edges.", "The remaining notes are on the crystal's structure and ground state.", "Without spin–orbit coupling, the gap in r²SCAN+rVV10 of a compound of Pb, Bi or Po can be far wider than the real one, as it is in PbTe and Bi₂Te₃.", "With spin–orbit coupling a gap in r²SCAN+rVV10 is usually too narrow, so it needn't be nearer the real one than the gap without."], "values": {"filled_shells": {"Rb 4p": {"electrons_per_atom": 6.0, "centre_eV": -12.26, "lower_mark_eV": -12.5, "upper_mark_eV": -12.0}, "Pb 6s": {"electrons_per_atom": 1.8, "centre_eV": -8.27, "lower_mark_eV": -10.5, "upper_mark_eV": -4.7}, "Pb 6p": {"electrons_per_atom": 2.4, "centre_eV": -2.13, "lower_mark_eV": null, "upper_mark_eV": -0.6}, "Bi 6s": {"electrons_per_atom": 1.8, "centre_eV": -10.39, "lower_mark_eV": -11.8, "upper_mark_eV": -7.5}, "Bi 6p": {"electrons_per_atom": 3.7, "centre_eV": -1.74, "lower_mark_eV": -4.5, "upper_mark_eV": -0.4}}, "shares_within_0.3_eV_of_the_valence_band_top_percent": {"Bi 6p": 76, "Pb 6p": 11, "Pb 6s": 3, "Bi 6s": 2, "the rest": 8}, "shares_within_0.3_eV_of_the_conduction_band_bottom_percent": {"Bi 6p": 50, "Pb 6p": 19, "Bi 6s": 7, "Pb 6s": 6, "the rest": 18}, "shares_of_the_highest_filled_state_percent": {"Bi 6p": 71, "Pb 6p": 13, "Pb 6s": 5, "Bi 6s": 3, "the rest": 8}, "shares_of_the_lowest_empty_state_percent": {"Pb 6p": 32, "Bi 6p": 22, "Bi 6s": 12, "Pb 6s": 1, "the rest": 33}}, "structure": {"cell": {"a": 12.944, "b": 5.918, "c": 11.935, "beta": 117.69}, "sites": [["Rb", "4i", 0.0039, 0, 0.1764], ["Rb", "4i", 0.1726, 0, 0.5962], ["Pb", "4i", 0.2831, 0, 0.1464], ["Bi", "4i", 0.3642, 0, 0.9387], ["Bi", "4i", 0.4748, 0, 0.6135]], "relaxed_in": "r²SCAN+rVV10", "starting_structure": "a calculated one from the Alexandria database"}, "ground_state": {"method": "r²SCAN+rVV10", "program": "our DFT code", "energy_above_hull_meV_per_atom": 19, "magnetic_order": "none"}, "notes_on_the_results": {"notes": ["Part of Pb 6p lies far down, among the s bands, which pull its lower mark down to −7.2 eV, so that isn't given as a value.", "The highest energy at which Rb 4p holds most of the states is −12.07 eV, and the next band begins 0.25 eV above that.", "The remaining notes are on the crystal's structure and ground state.", "Spin–orbit coupling takes the ground state's density of states at the Fermi level from 0.00 to 0.09 per eV per atom."]}, "run_times": {"this_property": ["Our DFT code, r²SCAN+rVV10 single point with density of states (10 atoms, 6×6×6 k-mesh, 11×11×11 k-mesh for the density of states): 2.5 min on 16 vCPUs (Intel Xeon)."]}}